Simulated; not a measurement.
{"step": "Al(iPr-amd)Cl* → AlCl* + iPr-amd*", "abbreviations": {"iPr-amd": "N,N'-diisopropylacetamidinate, C8H17N2"}, "face": "NiAl(110)", "about": "Part of a network of reactions for the thermal atomic layer deposition of NiAl on itself. The slab was cut from the crystal at rev-vdW-DF2's lattice (a = 2.881 Å), and is 6.2 Å thick, with its lowest 50% of atoms held and Al and Ni outermost. In rev-vdW-DF2 it had the lowest surface energy of 8 endings of 5 low-index faces that aren't polar, each in its smallest cell, at chemical potentials midway between those of the film's equilibria with its two neighbouring solids. In rev-vdW-DF2's tests of this slab with Cl, CO and an adatom, a finer k-mesh than the energies' moved an energy of adsorption by up to 0.02 eV (1.2%), a wider cell (where the site was the same) by 0.01 eV (1.1%), and more held layers by 0.04 eV (2.9%), where the percentages are of those energies' mean size.", "method": "Plane-wave PAW DFT in our DFT code. rev-vdW-DF2 made the structures and vibrations, from starts that learned potentials proposed, and r²SCAN+rVV10, optB88-vdW and RPBE are single points on those structures. optB88-vdW is close kin to rev-vdW-DF2, so their agreement shows little, and RPBE has no dispersion, so it binds large fragments too weakly. A star marks what is adsorbed. Each fragment is alone in its cell on a clean face, where a film that grows is crowded and rough. Energies are electronic, with no zero-point energy unless they say so. The slab is Al56Ni56, with its lowest 56 atoms held, in a cell of 1.64 nm² by 25 Å, with a dipole correction. Its k-mesh is 2×2 shifted for structures and 3×3 for energies, which are extrapolated from a Gaussian smearing of 0.2 eV. Each energy had a search for lower electronic states. rev-vdW-DF2's also tested for a magnet, and the other methods have spin only where it found one. Wavenumbers are with the slab held still, so by the reduced mass the stretch of a bond to one of its atoms is too low, by up to about half where that atom is much the lighter. Reactants and products are each at their lowest found, and apart, from runs that aren't among those timed here. Atoms count as bonded within 1.22 times the sum of their covalent radii plus 0.1 Å, and hollows of different stacking aren't told apart.", "search": "The learned potential PET-MAD began 32 scans, and refined the lowest, which it also tried at 24 other places. Another learned potential climbed from 32 copies of the lowest tops. DFT tried 3 of the lowest paths, and a lower one may exist. Moves between sites and conformers are taken to be faster than the step. One calculator jumped between all these structures, which is the likely cause of any warning on its trajectory's energy.", "known_errors": ["Against 15 barriers of small molecules on Ru, Rh, Ir and NiAl, derived from measurements (three are those of functionals that match molecular beams, one of them RPBE), the mean absolute error was 0.41 eV (46% of the mean size) in rev-vdW-DF2, 0.50 (55%) in r²SCAN+rVV10, 0.35 (39%) in optB88-vdW and 0.16 (18%) in RPBE. On average rev-vdW-DF2 put the 7 from the gas 0.56 eV (77%) too low, the 5 splittings on the surface 0.29 eV (31%) too low and the 3 recombinations 0.28 eV (22%) too high. In rev-vdW-DF2, 29 differences between them of over 0.2 eV (0.87 on average) were 58% off, and 86% had the right sign. So rev-vdW-DF2 missed our pass mark (0.2 eV and 25%, with differences under 50% off and 85% right in sign). RPBE met it. Trends between faces are barely tested. No measured case had a halogen, a precursor or a large ligand, or was on Mo or a silicide.", "In all 26 whole reactions that were checked against tabulated enthalpies (of metal halides, carbonyls and RuO₄), all four methods put the way from the gaseous precursor to the film too far uphill, by a mean 1.6 to 1.9 eV a molecule (47% to 57% of the mean size). Their spread doesn't show this error, and how it's shared among the steps is unknown.", "A random 162 steps were searched again on PET-MAD alone, about three times as hard and from another seed. In rev-vdW-DF2 its top was over 0.1 eV lower (about 14% of a typical barrier) in 24, and that much higher in 11. Only 10 of the lower ones were converged saddles that lead to the products, and those were at most 0.5 eV lower.", "As a test of the program alone, VASP made r²SCAN+rVV10 single points on the same structures for 1099 steps of smaller fragments without spin. Its barriers differed from our DFT code's by a mean 0.004 eV (0.6% of their mean size), and by at most 0.03."], "outcome": "The top is a saddle that was converged on DFT's forces, with a negative curvature along its mode. DFT relaxations from its two sides gave the structures before and after it. Those could stop at 0.05 eV/Å, so either may be a shelf and no true minimum. It's the highest point of a path of several stages, not all of which DFT followed.", "top_above_the_reactants_eV": {"rev-vdW-DF2": 1.0, "r²SCAN+rVV10": 0.96, "optB88-vdW": 1.05, "RPBE": 1.71, "range": "0.75 eV, 64% of their mean size (0.09 eV without RPBE)"}, "reaction_energy_eV": {"rev-vdW-DF2": 0.61, "r²SCAN+rVV10": 0.6, "optB88-vdW": 0.65, "RPBE": 1.0, "range": "0.40 eV, 56% of their mean size (0.05 eV without RPBE)", "signs": "agree"}, "rates": {"about": "By transition-state theory, at kT/h over the highest in free energy of the top and the two sides, with no tunnelling, diffusion or count of equivalent paths. Where two fragments meet, a constant is per site, and is to be multiplied by both coverages. The adsorbate's atoms vibrate harmonically on a rigid slab, with imaginary modes and those under 50 cm⁻¹ raised to that, which understates the entropy of what is loosely bound.", "°C": [200, 300, 400], "forward": {"rev-vdW-DF2_zero_point_change_to_the_top_eV": -0.02, "rev-vdW-DF2_prefactor_over_the_top_at_300_°C_per_s": "1.1e+11", "log10_rate_constant_per_s": {"rev-vdW-DF2": [0.7, 2.5, 3.7], "r²SCAN+rVV10": [1.1, 2.8, 4.0], "optB88-vdW": [0.1, 2.0, 3.3], "RPBE": [-6.9, -3.8, -1.6], "range": [8.0, 6.6, 5.6], "range_without_RPBE": [1.0, 0.8, 0.7]}}, "backward": {"rev-vdW-DF2_zero_point_change_to_the_top_eV": 0.01, "rev-vdW-DF2_prefactor_over_the_top_at_300_°C_per_s": "3.5e+11", "log10_rate_constant_per_s": {"rev-vdW-DF2": [7.3, 8.1, 8.6], "r²SCAN+rVV10": [7.6, 8.3, 8.8], "optB88-vdW": [7.1, 7.9, 8.4], "RPBE": [4.0, 5.3, 6.2], "range": [3.6, 3.0, 2.6], "range_without_RPBE": [0.5, 0.4, 0.4]}}}, "in_rev-vdW-DF2": {"apart": {"Al(iPr-amd)Cl*": "Al to 2 Al and 1 Ni; Cl to 1 Al", "AlCl*": "Al to 2 Al and 2 Ni", "iPr-amd*": "N to 1 Al (×2)"}, "along_the_path": {"before": {"eV_against_the_top_on_the_structures_mesh": -0.44, "parting_Al1–N18_Å": 2.02, "bonded": "Al to 2 Al and 2 Ni; N to 1 Al (×2)"}, "top": {"eV_against_the_top_on_the_structures_mesh": 0.0, "parting_Al1–N18_Å": 3.69, "bonded": "Al to 2 Al and 2 Ni; N to 1 Al; N to 1 Ni"}, "after": {"eV_against_the_top_on_the_structures_mesh": -0.02, "parting_Al1–N18_Å": 4.07, "bonded": "Al to 2 Al and 2 Ni; N to 1 Al; N to 1 Ni"}}, "at_the_top": {"bonds_to_the_slab_Å": {"Al1–Ni(s)": [2.33, 2.35], "Al1–Al(s)": [2.72, 2.78], "N7–Al(s)": [1.98], "N18–Ni(s)": [2.08]}, "own_bonds_Å": {"C2–C6": 1.51, "C6–N7": 1.34, "N7–C8": 1.49, "C8–C10": 1.52, "C8–C14": 1.53, "C6–N18": 1.35, "N18–C19": 1.5, "C19–C21": 1.54, "C19–C25": 1.53, "Al1–Cl29": 2.13}, "bader_charge_e": -0.2, "bader_charges_e": {"Al1": 1.38, "C2": 0.01, "C6": 0.98, "N7": -1.33, "C8": 0.34, "C10": 0.0, "C14": 0.02, "N18": -1.14, "C19": 0.3, "C21": -0.01, "C25": 0.02, "Cl29": -0.81}, "work_function_eV": {"clean": 4.87, "with_it": 4.14}, "d_band_centre_of_the_bonded_atoms_when_clean_eV": -1.54, "largest_move_of_a_slab_atom_Å": 0.32, "wavenumbers_cm-1": "31 53 63 69 84 92 106 122 126 157 162 168 171 178 187 195 200 236 249 259 291 311 334 385 415 437 461 492 511 523 581 678 749 821 861 891 897 905 928 932 992 1004 1023 1087 1107 1116 1126 1146 1160 1261 1287 1299 1340 1344 1348 1358 1363 1366 1382 1403 1406 1416 1421 1425 1429 1432 1436 1451 1465 1468 2633 2842 2926 2926 2940 2964 2966 2981 2984 2998 3001 3003 3011 3021 3025 3034 3150", "structure_Å": "Al1 0.00 0.00 1.71; C2 -0.54 3.71 4.25; H3 -1.57 3.98 4.49; H4 -0.29 2.79 4.81; H5 0.10 4.52 4.61; C6 -0.34 3.51 2.76; N7 0.91 3.46 2.28; C8 2.02 3.52 3.26; H9 1.62 3.19 4.23; C10 3.14 2.53 2.96; H11 3.91 2.60 3.75; H12 3.65 2.77 2.00; H13 2.77 1.50 2.91; C14 2.55 4.95 3.43; H15 3.27 4.99 4.27; H16 3.08 5.30 2.53; H17 1.74 5.66 3.63; N18 -1.40 3.41 1.93; C19 -2.77 3.27 2.52; H20 -3.39 3.04 1.61; C21 -3.39 4.55 3.10; H22 -2.94 5.45 2.66; H23 -3.30 4.62 4.19; H24 -4.47 4.58 2.87; C25 -3.00 2.04 3.40; H26 -4.09 1.92 3.54; H27 -2.63 1.13 2.90; H28 -2.54 2.10 4.39; Cl29 0.16 0.01 3.83; Al(s) 1.14 -1.71 -0.08; Al(s) -1.33 1.72 -0.02; Ni(s) 1.09 0.86 -0.17; Ni(s) -1.28 -0.79 -0.09; Al(s) 1.14 3.36 0.32; Ni(s) -1.30 4.17 0.00"}}, "notes": ["Whatever has over nine atoms other than H is in a wider cell than the rest. Each energy is taken against its own cell's clean slab."], "doubts": ["Some of these results are doubtful; see the notes after them."], "notes_on_the_results": {"doubts": ["On a rigid slab the saddle has no imaginary mode, so its lowest one is left out of the rates."]}, "run_times": ["a search for a fragment's poses with the learned potential PET-MAD (141 atoms): 1,215 s on 16 vCPUs (AMD EPYC).", "a search for a step's saddles with the learned potential PET-MAD (141 atoms): 3,379 s on 16 vCPUs (Intel Xeon).", "rev-vdW-DF2 search for a saddle and its ends in our DFT code, with the learned potential PET-MAD choosing the steps, 2 runs (141 atoms): 1,091 to 11,475 s each on 16 vCPUs (AMD EPYC, Intel Xeon).", "rev-vdW-DF2 relaxation of a slab in our DFT code (112 atoms): 39 s on 16 vCPUs (AMD EPYC).", "rev-vdW-DF2 single point on a slab in our DFT code, with a search for lower electronic states, 3 runs (112 to 141 atoms): 30 to 870 s each on 16 vCPUs (AMD EPYC).", "r²SCAN+rVV10 single point on a slab in our DFT code, with a search for lower electronic states, 2 runs (112 to 141 atoms): 181 to 311 s each on 16 vCPUs (AMD EPYC).", "optB88-vdW single point on a slab in our DFT code, with a search for lower electronic states, 2 runs (112 to 141 atoms): 49 to 83 s each on 16 vCPUs (AMD EPYC).", "RPBE single point on a slab in our DFT code, with a search for lower electronic states, 2 runs (112 to 141 atoms): 39 to 288 s each on 16 vCPUs (AMD EPYC, Intel Xeon).", "searches for saddles and their ends with a learned potential, and not DFT (141 atoms): 36 s on one shared H100.", "rev-vdW-DF2 force constants of an adsorbate by finite differences in our DFT code, 5 runs (141 atoms): 738 to 1,531 s each on 16 vCPUs (AMD EPYC)."]}